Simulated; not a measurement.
{"formula": "CuPSe3", "space_group": "R-3", "property": "band gap", "method": {"name": "HSE06, without phonons or spin–orbit coupling", "program": "The DFT code, with its own PAW data", "known_error": "We have no test on such magnets, and in our tests on 44 magnetic insulators of 3d metals HSE06 missed the measured gap by 0.7 eV on average."}, "caution": "The crystal's structure or ground state is in some doubt; see the notes after the results.", "structure": {"cell": {"a": 6.165, "c": 19.778}, "sites": [["Cu", "6c", 0, 0, 0.1668], ["P", "6c", 0, 0, 0.4439], ["Se", "18f", 0.0005, 0.3459, 0.5823]], "relaxed_in": "r²SCAN+rVV10", "starting_structure": "a calculated one from the Open Quantum Materials Database"}, "values": {"band_gap_eV": 0.24, "gap_type": null, "least_direct_gap_eV": null, "sizes_of_the_largest_moments_within_atomic_spheres_μB": {"Cu": 0.37, "Se": 0.13}}, "ground_state": {"method": "r²SCAN+rVV10", "program": "dft", "energy_above_hull_meV_per_atom": 5, "band_gap_eV": 0.0, "magnetic_order": "antiferromagnetic", "kind_of_order_is_decided_in_this_method": false}, "notes_on_the_results": {"notes": ["The band edges were sought over the whole zone, but the least direct gap wasn't.", "HSE06's state is the lowest that the DFT code found in a search among other orbitals, spin states and valences, in the ground state's cell and magnetic order.", "It lies 1.9 meV per atom below the state that HSE06 reaches without a search, which has no gap.", "So the result hangs on a very small difference in energy.", "Its electrons have less symmetry than the structure, which wasn't relaxed in that state.", "A distortion would probably widen the gap.", "The search can miss a lower state, and doesn't try orders of the charges or orbitals that need a larger cell.", "The gap is from a k-mesh of 48 points, and changes by under 1% on one of 132.", "The remaining notes are on the crystal's structure and ground state.", "The magnetic order is undecided, since the lowest states are too close to rank with confidence. DFT often gives a metal weak moments that the real one lacks, so this one's may not be real.", "In its magnetic order, a distortion strains the crystal by up to 0.6% and shifts atoms by up to 0.02 Å, which is averaged out in the structure that is given."]}, "run_times": {"this_property": ["HSE06 single point (20 atoms, 48 k-points, spin-polarised): 5.2 min on 16 vCPUs (Intel Xeon).", "HSE06 search for a lower state of the electrons (20 atoms, 48 k-points, spin-polarised): 24 min on 16 vCPUs (Intel Xeon).", "HSE06 single point with a search for the band edges (20 atoms, 48 k-points, spin-polarised): 1.7 min on 16 vCPUs (Intel Xeon).", "HSE06 single point with a search for the band edges, on a denser k-mesh (20 atoms, 132 k-points, spin-polarised): 4.4 min on 16 vCPUs (Intel Xeon).", "Together these used 9.4 vCPU-hours."]}}